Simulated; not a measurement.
{"formula": "MgBe2S3", "space_group": "Cc", "property": "second-order optical susceptibility", "method": {"name": "r²SCAN perturbation theory to third order, for the electrons at low frequency with the ions held", "program": "The DFT code, with our own scripts for the figures over directions", "known_error": "In our tests on 17 crystals with gaps over 1.5 eV in r²SCAN, a main entry was typically 15% from the one measured with infrared light and at worst 3 times it, in NaNO₂, and small entries were far rougher."}, "notes": ["The response has local fields but no excitons, and keeps r²SCAN's own gap, which is about 3.9 eV on its k-mesh, though a mesh can miss the band edges.", "d is half of χ⁽²⁾, in Voigt's notation with x along a, y along b and z normal to both. Symmetry, and Kleinman's at low frequency, gives the entries that aren't listed, and all change sign in the inverted crystal.", "A powder's d is Kurtz and Perry's root mean square over orientations, which ignores phase matching. The largest d is a size, without its sign.", "Miller's ratio is the powder's d over the cube of the mean linear susceptibility.", "The remaining notes are on the crystal's structure and ground state.", "The gap in r²SCAN is typically 20 to 30% too narrow, by our tests."], "values": {"powder_d_pm_per_V": 1.82, "largest_d_with_pump_and_harmonic_polarised_alike_pm_per_V": 2.67, "light_polarised_for_that_d": "at θ = 71° from z and φ = 0° from x", "d_pm_per_V": {"d11": 1.92, "d33": -1.88, "d12": -1.79, "d32": 1.33, "d31": 1.33, "d13": -0.16}, "refractive_indices_for_light_polarised": {"at θ = 49° from z and φ = 180° from x": 2.13, "along b": 2.132, "at θ = 41° from z and φ = 0° from x": 2.137}, "miller_ratio_pm_per_V": 0.041}, "structure": {"cell": {"a": 6.264, "b": 10.977, "c": 6.203, "beta": 108.31}, "sites": [["Mg", "4a", 0, 0.0883, 0], ["Be", "4a", 0.0028, 0.4168, 0.994], ["Be", "4a", 0.4956, 0.243, 0.9931], ["S", "4a", 0.3538, 0.3978, 0.0944], ["S", "4a", 0.3583, 0.2302, 0.627], ["S", "4a", 0.4072, 0.0803, 0.1303]], "relaxed_in": "r²SCAN", "starting_structure": "a calculated one from the Alexandria database"}, "ground_state": {"method": "r²SCAN", "program": "dft", "energy_above_hull_meV_per_atom": 66, "magnetic_order": "none"}, "run_times": {"this_property": ["r²SCAN DFPT Raman tensors and χ⁽²⁾ with their ground state (12 atoms, 3×3×3 k-mesh, 4×4×4 k-mesh for the density and further k-points of its own for the field's response): 58 s on 16 vCPUs (AMD EPYC)."]}}